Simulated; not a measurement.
{"formula": "TlMoOI4", "space_group": "C2", "property": "Bader charges", "method": {"name": "r²SCAN+U+rVV10 (U = 2.7 eV on Mo), with Bader's analysis of the density", "program": "our DFT code", "known_error": "In our tests on over 100 crystals, our DFT code's and VASP's mean charges of an element differed by 0.01 e in the median, and by about 0.3 e at most, in perchlorates, where our DFT code's match a calculation with all the electrons."}, "notes": ["A Bader charge is not an oxidation state: in a salt it's usually smaller, and in an alloy it also counts how the atoms share the space.", "Our own script averages the atoms' charges, and gives any maximum of the density on a bond between two like atoms of a non-metal or metalloid to those atoms.", "The values leave out spin–orbit coupling.", "The remaining notes are on the crystal's structure and ground state.", "r²SCAN+U+rVV10 can choose the wrong magnetic order, or give one to a crystal that really has none.", "A U can give moments to a compound with one d electron that really has none, as it does the metal SrVO₃, and VO₂, whose ions really pair."], "caution": "The crystal's structure or ground state is in some doubt; see the notes after the results.", "structure": {"cell": {"a": 14.354, "b": 3.998, "c": 8.214, "beta": 107.22}, "sites": [["Tl", "2a", 0, 0, 0], ["Mo", "2b", 0, 0.4124, 0.5], ["O", "2b", 0, 0.9816, 0.5], ["I", "4c", 0.1384, 0.5031, 0.3347], ["I", "4c", 0.1451, 0.4977, 0.8052]], "relaxed_in": "r²SCAN+U+rVV10 (U = 2.7 eV on Mo)", "starting_structure": "a calculated one from the Open Quantum Materials Database"}, "values": {"mean_charges_e": {"Tl": 0.6, "Mo": 1.83, "O": -0.95, "I": -0.37}, "mean_basin_volumes_Å3": {"Tl": 30.0, "Mo": 13.5, "O": 14.2, "I": 41.8}}, "ground_state": {"method": "r²SCAN+U+rVV10", "program": "our DFT code", "energy_above_hull_meV_per_atom": 105, "magnetic_order": "antiferromagnetic"}, "notes_on_the_results": {"notes": ["The remaining notes are on the crystal's structure and ground state.", "The gap in r²SCAN+U+rVV10 may be too narrow, but a U on Mo or W can also open a gap in a crystal that is really a metal."]}, "run_times": {"this_property": ["Our DFT code, r²SCAN+U+rVV10 single point with Bader charges (14 atoms, 96 k-points, spin-polarised): 2.7 min on 16 vCPUs (Intel Xeon)."]}}